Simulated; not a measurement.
{"film": "amorphous SiOCN with 11% H", "guest": "Re", "method": "Plane-wave PAW DFT in our DFT code, at Γ, in fixed periodic cells with one added atom of the guest. Many starts were proposed by a learned potential, and r²SCAN found every structure here, with a cutoff of 330 eV, coarse grids and a held total spin. Energies are single points at those structures, with a free spin and the program's search for lower electronic states, in r²SCAN, r²SCAN+rVV10 and PBEsol at 570 eV, and in HSE06 and DD-PBE0 at 510 eV. (The cutoffs are smooth, and the program's warnings quote their upper ends, 10% higher.) Another method may prefer another site, spin or path than r²SCAN's. DD-PBE0 is PBE0 with 1/ε∞ of exact exchange, here 0.36. A full shell with a wide gap was tested for a magnetic state only in r²SCAN. There is no spin–orbit coupling, and no thermal or zero-point term. A cell's highest filled and lowest empty Kohn–Sham levels are given where they lie at the guest, shifted for its images, which can put them outside the gap.", "cells": "The film is modelled by 5 periodic cells, with no surface, which were chosen from 12 for a low energy and a wide gap. Each was built from chosen groups, with no dangling bond, by Wooten, Winer and Weaire's bond switching on our own rough springs, at a chosen 2.25 g/cm³, so its chemistry is assumed, and a deposited film has more defects. The learned potential PET-MAD-S 1.6 then relaxed each, with or without a brief anneal, and kept whichever of 40 or more local disturbances lowered it, and r²SCAN+rVV10 relaxed it to zero stress. This record uses 3 of them.", "check_against_measurements": "We found no measured energy of solution or charge level to check these against. Ten ions' bonds in silica, two silicate glasses and As₂Se₃ were a mean of 3.7% from those in X-ray absorption, and mostly too long, which missed our mark of 3%. The measured ions have compensating charges nearby, which these lack, and six are in a glass of another composition.", "known_errors": "Cells scatter by a median 0.14 eV, and in 10 trials another seed's first search moved the stablest energy by a mean of 0.15 eV (each about 6% of a typical one), and at worst by 0.65 eV. In cells four times as large, 9 energies at charge +1 moved by a mean of 0.02 eV (about 1%), 16 at +2 by 0.10 eV (2%), and 10 at higher charges by 0.25 eV (5%), and at worst by 0.53 eV. About a tenth of charged sites have a potential that is centred away from the guest, and can be further off. VASP's r²SCAN, at the same structures, differed from 21 energies of solution by a mean of 0.04 eV (1.5%). A search twice as hard found a site over 0.1 eV lower for 16 of 81 charges, and ended that much higher for 3. Real films have rarer and deeper sites, and other defects, than a few small cells do, and their density may differ.", "film_alone": {"atoms_in_a_cell": {"Si": 40, "O": 40, "N": 18, "C": 10, "H": 14}, "density_g_per_cm3": 2.35, "r²SCAN_permittivity_at_Γ_as_a_median_of_three_cells": {"static": 4.79, "optical": 2.75}, "gap_at_Γ_eV": {"r²SCAN": 4.75, "r²SCAN+rVV10": 4.66, "PBEsol": 4.15, "HSE06": 5.63, "DD-PBE0": 7.36}}, "definitions": "An energy of solution is that of moving one atom from its own crystal (hcp Re, relaxed in each semilocal method on a dense mesh), or from the vacuum, to the lowest site found in a cell. Any electrons go to or from the middle of that method's gap. A real contact sets another Fermi level, and each eV higher adds the charge × 1 eV, so a negative energy needn't mean that the metal dissolves. A charge is the whole cell's, and needn't be the guest's oxidation state. Its images are corrected by Kumagai and Oba's scheme. Charges from 0 to +3 were tried. A learned potential relaxed over 100 starts in a cell, in its voids and its bonds, and at each charge r²SCAN relaxed the lowest few and some others. In cell 1 r²SCAN also started from low sites found there for Tl. The guest replaces no atom, so a slow reaction with the film could end lower. A charge has values only if r²SCAN leaves no loose electron, hole or spin in the film in at least half of the cells, though the film's own bonds may take up or give a pair of electrons. A level under 0 or over the gap lies in a band. Two of the film's atoms count as bonded up to 0.33 Å over their covalent radii's sum, unless both are Si, Ge, B or P and they share two or more N, O or C neighbours. A bond is listed as broken or made only if their distance also changes by over 0.5 Å, and a metal's contacts with metals, Si or Ge aren't listed.", "stablest_charge_at_mid-gap": {"r²SCAN": "0", "r²SCAN+rVV10": "0", "PBEsol": "0", "HSE06": "0", "DD-PBE0": "0"}, "its_mean_energy_of_solution_eV": {"from_its_crystal": {"r²SCAN": 4.14, "r²SCAN+rVV10": 4.18, "PBEsol": 4.45}, "from_the_free_atom": {"r²SCAN": -3.36, "r²SCAN+rVV10": -3.78, "PBEsol": -4.34, "HSE06": -2.65, "DD-PBE0": -2.37}}, "references'_moments_μB": {"the_free_atom": 5.0}, "mean_charge_levels_over_the_valence_edge_eV": {"r²SCAN": {"+3/+2": -0.36, "+2/+1": -0.04, "+1/0": 1.82}, "r²SCAN+rVV10": {"+3/+2": -0.36, "+2/+1": 0.02, "+1/0": 1.82}, "PBEsol": {"+3/+1": -0.39, "+1/0": 1.75}, "HSE06": {"+3/+2": 0.23, "+2/+1": 0.74, "+1/0": 2.43}, "DD-PBE0": {"+3/+2": 1.08, "+2/+1": 1.85, "+1/0": 3.32}}, "methods_agree_on": {"the_stablest_charge": true, "the_sign_from_its_crystal": true, "the_sign_from_the_free_atom": true}, "by_charge": {"0": {"mean_from_its_crystal_eV": {"r²SCAN": 4.14, "r²SCAN+rVV10": 4.18, "PBEsol": 4.45}, "mean_from_the_free_atom_eV": {"r²SCAN": -3.36, "r²SCAN+rVV10": -3.78, "PBEsol": -4.34, "HSE06": -2.65, "DD-PBE0": -2.37}, "r²SCAN_lowest_sites": {"cell 1": {"from_its_crystal_eV": 4.81, "film's_bonds_changed": {"broken": {"Si–C": 1, "C–H": 1}}, "neighbours_Å": "H 1.63, C 1.86, Si 2.33, O 2.37, O 2.47", "guest's_Bader_charge_e": 0.64, "cell's_moment_μB": 1.0, "guest's_Hirshfeld_moment_μB": 0.89, "highest_filled_level": {"over_the_film's_valence_edge_eV": 2.01, "share_on_the_guest": 0.68}, "lowest_empty_level": {"over_the_film's_valence_edge_eV": 3.56, "share_on_the_guest": 0.63}, "atoms_within_3.6_Å_of_the_guest_xyz": "H 0.20 1.50 -0.59; C 1.19 -0.01 1.43; Si 2.00 -0.39 -1.12; O -2.27 0.54 0.45; O -0.86 -0.42 -2.28; H 1.74 0.92 1.60; O -2.06 -2.02 1.02; H -0.12 2.45 2.05; Si -3.10 -0.88 0.58; O 2.90 1.05 -1.19; O 1.74 -0.87 -2.69; Si 1.43 -1.23 2.77; Si -2.23 -1.36 -2.19; N -1.54 -2.78 -1.49; O 3.10 -1.55 -0.67; Si 0.32 -1.00 -3.41"}, "cell 2": {"from_its_crystal_eV": 4.18, "film's_bonds_changed": {"broken": {"Si–C": 2}}, "neighbours_Å": "C 1.93, C 2.18, Si 2.24, Si 2.37, N 2.38, Si 2.43, O 2.50", "guest's_Bader_charge_e": -0.06, "cell's_moment_μB": 1.0, "guest's_Hirshfeld_moment_μB": 0.6, "highest_filled_level": {"over_the_film's_valence_edge_eV": 1.22, "share_on_the_guest": 0.54}, "lowest_empty_level": {"over_the_film's_valence_edge_eV": 2.5, "share_on_the_guest": 0.47}, "atoms_within_3.6_Å_of_the_guest_xyz": "C -0.38 1.80 0.58; C -1.07 -1.85 -0.43; Si -0.05 0.51 2.18; Si 2.16 0.95 -0.11; N -0.99 0.34 -2.14; Si -0.68 1.91 -1.33; O 1.52 -1.68 -1.06; Si -2.14 -0.83 -1.49; Si 0.45 -2.83 -0.63; N -3.25 0.04 -0.43; N 3.12 0.04 1.10; O 1.33 0.67 3.05; C 2.70 0.66 -1.95; Si -1.93 -2.66 0.93; Si 2.41 -0.48 2.59"}, "cell 3": {"from_its_crystal_eV": 3.43, "film's_bonds_changed": {"broken": {"Si–C": 2, "C–H": 1}}, "neighbours_Å": "H 1.63, C 1.72, O 2.19, Si 2.43, Si 2.48", "guest's_Bader_charge_e": 0.6, "cell's_moment_μB": 1.0, "guest's_Hirshfeld_moment_μB": 0.65, "highest_filled_level": {"over_the_film's_valence_edge_eV": 1.88, "share_on_the_guest": 0.44}, "lowest_empty_level": {"over_the_film's_valence_edge_eV": 3.34, "share_on_the_guest": 0.5}, "atoms_within_3.6_Å_of_the_guest_xyz": "H 1.52 0.36 0.48; C 0.12 -1.62 0.55; O -1.73 1.29 -0.37; Si 1.64 -0.69 -1.65; Si 0.01 1.36 2.07; H 0.10 -2.66 0.86; Si -2.96 0.48 -1.16; O -1.49 2.13 2.09; O 0.80 2.77 1.72; O 3.11 -0.95 -0.93; O -3.36 -0.60 -0.02; N 2.08 0.61 -2.76; Si -2.45 2.38 0.83; O 1.29 -1.97 -2.63"}}}, "+1": {"mean_from_its_crystal_eV": {"r²SCAN": 4.69, "r²SCAN+rVV10": 4.69, "PBEsol": 4.78}, "mean_from_the_free_atom_eV": {"r²SCAN": -2.81, "r²SCAN+rVV10": -3.27, "PBEsol": -4.01, "HSE06": -2.27, "DD-PBE0": -2.0}, "r²SCAN_lowest_sites": {"cell 1": {"from_its_crystal_eV": 5.13, "charge_correction_in_that_eV": 0.33, "film's_bonds_changed": {"broken": {"Si–C": 1, "C–H": 2}}, "neighbours_Å": "H 1.63, H 1.64, C 1.71, O 2.27, N 2.33, Si 2.45", "guest's_Bader_charge_e": 0.97, "cell's_moment_μB": 0, "lowest_empty_level": {"over_the_film's_valence_edge_eV": 2.74, "share_on_the_guest": 0.39}, "atoms_within_3.6_Å_of_the_guest_xyz": "H 0.52 -1.02 -1.15; H 1.02 0.42 -1.21; C 1.32 -0.37 1.02; O -0.98 2.04 -0.15; N -1.64 0.43 1.60; Si -0.13 -2.37 0.60; N -0.80 1.30 -2.74; Si -2.27 1.99 0.93; Si -0.59 2.63 -1.67; Si -0.51 0.81 3.03; O 0.56 1.97 2.66; H 0.04 1.00 -3.23; Si 1.93 -0.58 2.75; O -0.54 -3.32 -0.70; C -1.33 -2.40 2.10; Si -2.60 -1.02 2.13; N 0.38 -0.58 3.52"}, "cell 2": {"from_its_crystal_eV": 4.85, "charge_correction_in_that_eV": 0.27, "film's_bonds_changed": {"broken": {"Si–C": 3}}, "neighbours_Å": "C 1.79, C 2.20, Si 2.29, N 2.35, Si 2.38, Si 2.46", "guest's_Bader_charge_e": 0.29, "cell's_moment_μB": 0, "highest_filled_level": {"over_the_film's_valence_edge_eV": -0.15, "share_on_the_guest": 0.57}, "lowest_empty_level": {"over_the_film's_valence_edge_eV": 1.7, "share_on_the_guest": 0.4}, "atoms_within_3.6_Å_of_the_guest_xyz": "C -0.28 1.71 0.46; C -0.94 -1.94 -0.44; Si -0.04 0.04 2.29; N -0.84 0.17 -2.18; Si 2.24 0.81 -0.14; Si -0.61 1.79 -1.58; Si -2.04 -0.97 -1.52; O 1.71 -1.91 -1.13; Si 0.58 -2.96 -0.69; N -3.12 -0.09 -0.45; N 3.19 -0.12 1.05; O 1.33 0.19 3.12; Si -1.80 -2.78 0.91; C 2.78 0.51 -1.98; N -2.12 2.50 -1.44; O 2.66 2.41 -0.05; O -0.74 -2.75 2.19"}, "cell 3": {"from_its_crystal_eV": 4.09, "charge_correction_in_that_eV": 0.34, "film's_bonds_changed": {"broken": {"Si–C": 2, "C–H": 1}}, "neighbours_Å": "H 1.62, C 1.71, O 2.09, Si 2.46, Si 2.48", "guest's_Bader_charge_e": 0.49, "cell's_moment_μB": 0, "lowest_empty_level": {"over_the_film's_valence_edge_eV": 1.63, "share_on_the_guest": 0.47}, "atoms_within_3.6_Å_of_the_guest_xyz": "H 1.53 0.37 0.38; C 0.18 -1.54 0.72; O -1.66 1.23 -0.32; Si 1.79 -0.75 -1.52; Si 0.16 1.26 2.13; H 0.18 -2.52 1.18; Si -2.95 0.42 -1.05; O -1.32 2.00 2.12; O 1.00 2.60 1.77; O -3.29 -0.65 0.10; O 3.19 -0.99 -0.73; N 2.14 0.54 -2.62; O 1.33 -2.03 -2.43; Si -2.36 2.32 0.94"}}}, "+2": {"mean_from_its_crystal_eV": {"r²SCAN": 7.1, "r²SCAN+rVV10": 7.0, "PBEsol": 7.31}, "mean_from_the_free_atom_eV": {"r²SCAN": -0.4, "r²SCAN+rVV10": -0.95, "PBEsol": -1.48, "HSE06": -0.19, "DD-PBE0": -0.17}, "r²SCAN_lowest_sites": {"cell 1": {"from_its_crystal_eV": 8.29, "charge_correction_in_that_eV": 1.26, "film's_bonds_changed": "none", "neighbours_Å": "O 2.04, O 2.08, O 2.65, O 2.76", "guest's_Bader_charge_e": 1.41, "cell's_moment_μB": 5.0, "guest's_Hirshfeld_moment_μB": 4.26, "highest_filled_level": {"over_the_film's_valence_edge_eV": -1.33, "share_on_the_guest": 0.48}, "lowest_empty_level": {"over_the_film's_valence_edge_eV": 1.24, "share_on_the_guest": 0.77}, "atoms_within_3.6_Å_of_the_guest_xyz": "O -1.48 -0.72 1.20; O 1.51 0.71 -1.25; O -0.81 1.66 -1.90; O 0.60 -2.59 -0.75; O -2.14 -1.53 -1.15; O -1.75 2.32 0.31; Si 0.72 1.66 -2.43; Si -0.75 -1.18 2.77; H 2.26 1.36 1.64; Si -2.92 -1.27 0.25; N 2.57 -1.80 0.99; Si 2.25 -2.50 -0.55; N 0.21 0.15 3.41; O 0.31 -2.38 2.45; Si -1.78 2.82 -1.24; Si 3.19 1.24 -1.03"}, "cell 2": {"from_its_crystal_eV": 6.68, "charge_correction_in_that_eV": 1.17, "film's_bonds_changed": {"broken": {"Si–C": 3}, "made": {"Si–O": 1}}, "neighbours_Å": "C 1.79, C 2.23, N 2.24, Si 2.41, Si 2.43, O 2.51", "guest's_Bader_charge_e": 0.48, "cell's_moment_μB": 1.0, "guest's_Hirshfeld_moment_μB": 0.72, "highest_filled_level": {"over_the_film's_valence_edge_eV": -1.04, "share_on_the_guest": 0.45}, "lowest_empty_level": {"over_the_film's_valence_edge_eV": 0.47, "share_on_the_guest": 0.57}, "atoms_within_3.6_Å_of_the_guest_xyz": "C -0.26 1.70 0.50; C -1.11 -1.90 -0.37; N -0.97 0.21 -2.00; Si 2.21 0.95 0.01; Si -0.50 -0.46 2.33; Si -0.76 1.87 -1.45; O 1.50 -1.79 -0.91; Si -2.23 -0.92 -1.39; Si 0.38 -2.92 -0.60; O 0.93 -0.16 3.03; C 2.64 0.58 -1.83; N -3.28 -0.03 -0.30; N 3.07 -0.01 1.22; O -0.70 -2.31 2.32; Si -1.94 -2.74 0.98; Si 2.84 -1.24 -1.78; C 0.64 2.88 -2.04"}, "cell 3": {"from_its_crystal_eV": 6.33, "charge_correction_in_that_eV": 1.21, "film's_bonds_changed": {"broken": {"Si–O": 1}}, "neighbours_Å": "O 1.79, N 2.17, N 2.23, O 2.24, O 2.32, Si 2.49", "guest's_Bader_charge_e": 1.23, "cell's_moment_μB": 1.0, "guest's_Hirshfeld_moment_μB": 0.78, "highest_filled_level": {"over_the_film's_valence_edge_eV": -0.43, "share_on_the_guest": 0.69}, "lowest_empty_level": {"over_the_film's_valence_edge_eV": 1.14, "share_on_the_guest": 0.63}, "atoms_within_3.6_Å_of_the_guest_xyz": "O -0.69 -1.47 -0.77; N -1.06 1.47 1.20; N 0.01 0.76 -2.10; O -0.23 -0.91 2.03; O 1.33 1.65 0.94; Si 2.17 -1.20 0.22; H 0.83 1.37 -2.12; Si -1.31 0.26 2.47; Si 0.18 2.77 1.38; Si -1.46 1.90 -2.22; Si 2.65 0.97 1.74; Si 1.21 -1.42 2.76; N 1.88 -2.32 1.50; Si -1.02 -3.09 -0.85; O 2.54 -1.88 -1.16; Si -2.57 2.23 0.64; N 3.42 -0.05 0.64; O 2.06 -0.03 2.89; Si 0.18 -0.44 -3.56; O -2.77 -0.34 2.27"}}}, "+3": {"mean_from_its_crystal_eV": {"r²SCAN": 9.83, "r²SCAN+rVV10": 9.7, "PBEsol": 9.72}, "mean_from_the_free_atom_eV": {"r²SCAN": 2.33, "r²SCAN+rVV10": 1.74, "PBEsol": 0.93, "HSE06": 2.39, "DD-PBE0": 2.43}, "r²SCAN_lowest_sites": {"cell 1": {"from_its_crystal_eV": 11.0, "charge_correction_in_that_eV": 2.82, "film's_bonds_changed": {"broken": {"Si–O": 1}, "made": {"Si–O": 1}}, "neighbours_Å": "O 1.91, O 2.11, O 2.13, N 2.17, N 2.60", "guest's_Bader_charge_e": 1.78, "cell's_moment_μB": 4.0, "guest's_Hirshfeld_moment_μB": 3.22, "lowest_empty_level": {"over_the_film's_valence_edge_eV": 0.04, "share_on_the_guest": 0.76}, "atoms_within_3.6_Å_of_the_guest_xyz": "O -0.15 0.94 1.66; O 1.87 -0.71 0.66; O -1.94 0.35 -0.82; N 0.57 -1.60 -1.36; N -1.74 -1.57 1.11; H -0.02 -2.41 -1.13; Si -2.84 -0.39 0.44; Si 2.20 -1.86 -0.63; H -1.83 -2.46 0.63; Si 1.96 -0.88 2.35; Si 0.15 -1.28 -3.10; Si -0.87 1.10 3.14"}, "cell 2": {"from_its_crystal_eV": 9.3, "charge_correction_in_that_eV": 2.73, "film's_bonds_changed": {"broken": {"Si–C": 3}, "made": {"Si–O": 1}}, "neighbours_Å": "C 1.78, O 2.18, N 2.23, C 2.26, Si 2.40, Si 2.45, O 2.58", "guest's_Bader_charge_e": 0.74, "cell's_moment_μB": 0, "lowest_empty_level": {"over_the_film's_valence_edge_eV": -0.34, "share_on_the_guest": 0.43}, "atoms_within_3.6_Å_of_the_guest_xyz": "C -0.32 1.72 0.34; O 0.75 -0.34 2.01; N -0.91 0.19 -2.02; C -1.10 -1.91 -0.47; Si -0.90 -0.67 2.13; Si 2.25 0.96 -0.16; Si -0.79 1.88 -1.57; O 1.54 -1.82 -0.98; Si -2.23 -0.91 -1.49; Si 0.38 -2.94 -0.74; N 3.12 -0.05 1.02; N -3.26 0.00 -0.41; C 2.62 0.58 -1.97; O -0.77 -2.42 2.19; Si 2.35 -0.86 2.31; Si -1.98 -2.81 0.81"}, "cell 3": {"from_its_crystal_eV": 9.21, "charge_correction_in_that_eV": 2.76, "film's_bonds_changed": {"broken": {"Si–O": 1}}, "neighbours_Å": "O 1.80, N 2.12, N 2.13, O 2.25, O 2.26, Si 2.64", "guest's_Bader_charge_e": 1.58, "cell's_moment_μB": 2.0, "guest's_Hirshfeld_moment_μB": 1.56, "lowest_empty_level": {"over_the_film's_valence_edge_eV": -0.69, "share_on_the_guest": 0.68}, "atoms_within_3.6_Å_of_the_guest_xyz": "O -0.74 -1.50 -0.66; N -1.08 1.35 1.22; N 0.01 0.69 -2.02; O 1.30 1.56 0.95; O -0.23 -0.95 2.04; H 0.79 1.35 -2.07; Si 2.25 -1.34 0.33; Si -1.34 0.17 2.54; Si 0.15 2.70 1.43; Si -1.53 1.86 -2.17; O 2.41 -1.84 -1.14; Si 2.63 0.91 1.79; Si 1.18 -1.48 2.83; Si -1.06 -3.14 -0.78; N 1.86 -2.40 1.58; Si -2.61 2.14 0.69; N 3.40 -0.11 0.68; O 2.04 -0.10 2.92; Si 0.15 -0.53 -3.53"}}}}, "doubts": ["Some of these results are doubtful; see the notes after them."], "notes_on_the_results": {"doubts": ["No lower charge than the stablest was tried.", "At charge +2, the cells' sites rank quite differently in PBEsol and DD-PBE0 than in r²SCAN, so the mean there is probably too high, and its levels unsure.", "At charge +3, the cells' sites rank quite differently in PBEsol and DD-PBE0 than in r²SCAN, so the mean there is probably too high, and its levels unsure."]}, "run_times": ["the guest's starting places, by geometry alone, 3 runs: 12 to 15 s each on 4 vCPUs (AMD EPYC 9755).", "relaxations with a learned potential, and not DFT, 24 runs (123 atoms): 3 to 18 s each on one shared H100.", "relaxations at each charge, in r²SCAN at the searches' cutoff, in our DFT code, 3 runs (123 atoms): 234 to 270 s each on one H100.", "relaxations at each charge, in r²SCAN at the searches' cutoff, in our DFT code, 4 runs (123 atoms): 258 to 459 s each on 4 vCPUs (AMD EPYC 9755).", "single points in r²SCAN, then r²SCAN+rVV10, then PBEsol, with the search for lower states, in our DFT code, 15 runs (122 to 123 atoms): 45 to 403 s each on 8 vCPUs (AMD EPYC, AMD EPYC 9755).", "single points in HSE06, then DD-PBE0, with the search for lower states, in our DFT code, 3 runs (122 atoms): 16 to 19 s each on one H200.", "relaxations of the film with the guest taken out, in r²SCAN at the searches' cutoff, in our DFT code, 3 runs (122 atoms): 328 to 648 s each on 4 vCPUs (AMD EPYC 9755).", "single points in r²SCAN, with the search for lower states, in our DFT code (122 atoms): 98 s on 8 vCPUs (AMD EPYC 9755).", "single points in HSE06, then DD-PBE0, with the search for lower states, in our DFT code, 12 runs (123 atoms): 26 to 59 s each on one H100.", "the free atom in r²SCAN, in our DFT code (1 atoms): 25 s on 8 vCPUs (AMD EPYC).", "the free atom in r²SCAN+rVV10, in our DFT code (1 atoms): 38 s on 8 vCPUs (AMD EPYC).", "the free atom in PBEsol, in our DFT code (1 atoms): 18 s on 8 vCPUs (AMD EPYC).", "the free atom in HSE06, in our DFT code (1 atoms): 29 s on 8 vCPUs (AMD EPYC).", "the free atom in DD-PBE0, in our DFT code (1 atoms): 49 s on 8 vCPUs (AMD EPYC 9755).", "the guest's own crystal, relaxed in r²SCAN, in our DFT code (2 atoms): 18 s on 8 vCPUs (AMD EPYC).", "the guest's own crystal, relaxed in r²SCAN+rVV10, in our DFT code (2 atoms): 19 s on 8 vCPUs (AMD EPYC).", "the guest's own crystal, relaxed in PBEsol, in our DFT code (2 atoms): 13 s on 8 vCPUs (AMD EPYC)."]}